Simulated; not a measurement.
{"series": "Ta in the voids of amorphous diborides", "what_changes": "the metal", "about": "These values are gathered from the members' own records, and the series may have further members that aren't given here. A pair of members is compared in the methods that have both. The methods disagree on it if two put it in opposite orders, each by more than any stated margin, and it's otherwise too close to tell if one is within that margin. Signs are counted likewise. A percentage is null where the mean size is within the margin. Agreement between methods doesn't show that they're right.", "quantities": [{"quantity": "the mean solution energy of an extra atom that was put into a void, against its element, in eV", "methods_and_checks": ["Plane-wave PAW DFT, on paths that a learned potential proposed, in cells of 100 to 120 atoms that learned potentials quenched. The other methods are single points on them, and PBEsol's and RPBE's are scaled to their own volumes. This missed its check. It rests on three loose measurements of Cu's activation energy, with a mark of 25% on average. The last probably includes the energy of solution, and our mean top over the element is 58% under it. We found no value that we could use for amorphous Ta–N, Ta–Si–N, Ti–Si–N, W–N or a carbide. In 32 scored cases in metallic glasses the same barrier was on average 53% off, and too low in all. So these single hops' barriers and rates shouldn't be taken for those of long-range diffusion. No solution energy was checked. Sites differ, so in nitrides and carbides a case's mean solution energy has a standard error of about 0.24 eV (34% of its typical size), and its mean barrier one of 0.23 eV (18%). In other hosts those are 0.16 eV (26%) and 0.18 eV (16%)."], "members": [{"member": "amorphous TiB₂", "note": "In 1 of 6 places it took a host atom's site. Its record has doubts on 3 of 6 places.", "r²SCAN": -1.17, "PBEsol": -1.45, "RPBE": -1.09}, {"member": "amorphous ZrB₂", "note": "In 3 of 6 places it took a host atom's site. Its record has doubts on 1 of 6 places.", "PBEsol": 0.07, "RPBE": 0.14}, {"member": "amorphous TaB₂", "note": "In 1 of 6 places it took a host atom's site.", "PBEsol": -0.37}]}, {"quantity": "the mean barrier of the lowest single hop that was found from where it came to rest, in eV", "methods_and_checks": ["Plane-wave PAW DFT, on paths that a learned potential proposed, in cells of 100 to 120 atoms that learned potentials quenched. The other methods are single points on them, and PBEsol's and RPBE's are scaled to their own volumes. This missed its check. It rests on three loose measurements of Cu's activation energy, with a mark of 25% on average. The last probably includes the energy of solution, and our mean top over the element is 58% under it. We found no value that we could use for amorphous Ta–N, Ta–Si–N, Ti–Si–N, W–N or a carbide. In 32 scored cases in metallic glasses the same barrier was on average 53% off, and too low in all. So these single hops' barriers and rates shouldn't be taken for those of long-range diffusion. No solution energy was checked. Sites differ, so in nitrides and carbides a case's mean solution energy has a standard error of about 0.24 eV (34% of its typical size), and its mean barrier one of 0.23 eV (18%). In other hosts those are 0.16 eV (26%) and 0.18 eV (16%)."], "members": [{"member": "amorphous TiB₂", "note": "In 1 of 6 places it took a host atom's site. Its record has doubts on 3 of 6 places.", "r²SCAN": 3.21, "PBEsol": 3.28, "RPBE": 3.02}, {"member": "amorphous ZrB₂", "note": "In 3 of 6 places it took a host atom's site. Its record has doubts on 1 of 6 places.", "r²SCAN": 3.0, "PBEsol": 3.11, "RPBE": 2.9}, {"member": "amorphous TaB₂", "note": "In 1 of 6 places it took a host atom's site.", "r²SCAN": 2.84, "PBEsol": 2.8, "RPBE": 2.68}], "agreement": {"margin": 0.05, "all methods": {"on_each_member's_sign": {"agree": 3, "disagree": 0}, "on_each_pair's_order": {"agree": 3, "disagree": 0}}, "PBEsol against r²SCAN": {"on_each_member's_sign": {"agree": 3, "disagree": 0}, "on_each_pair's_order": {"agree": 3, "disagree": 0}, "mean_difference": 0.0467, "mean_absolute_difference_as_percent_of_the_mean_size": 2.4, "mean_absolute_difference_in_changes_between_members_as_percent_of_their_mean_size": 40.5}, "RPBE against r²SCAN": {"on_each_member's_sign": {"agree": 3, "disagree": 0}, "on_each_pair's_order": {"agree": 3, "disagree": 0}, "mean_absolute_difference_as_percent_of_the_mean_size": 5.0, "mean_absolute_difference_in_changes_between_members_as_percent_of_their_mean_size": 24.3}}}, {"quantity": "the mean energy at that hop's top, against the guest's element, in eV", "methods_and_checks": ["Plane-wave PAW DFT, on paths that a learned potential proposed, in cells of 100 to 120 atoms that learned potentials quenched. The other methods are single points on them, and PBEsol's and RPBE's are scaled to their own volumes. This missed its check. It rests on three loose measurements of Cu's activation energy, with a mark of 25% on average. The last probably includes the energy of solution, and our mean top over the element is 58% under it. We found no value that we could use for amorphous Ta–N, Ta–Si–N, Ti–Si–N, W–N or a carbide. In 32 scored cases in metallic glasses the same barrier was on average 53% off, and too low in all. So these single hops' barriers and rates shouldn't be taken for those of long-range diffusion. No solution energy was checked. Sites differ, so in nitrides and carbides a case's mean solution energy has a standard error of about 0.24 eV (34% of its typical size), and its mean barrier one of 0.23 eV (18%). In other hosts those are 0.16 eV (26%) and 0.18 eV (16%)."], "members": [{"member": "amorphous TiB₂", "note": "In 1 of 6 places it took a host atom's site. Its record has doubts on 3 of 6 places.", "r²SCAN": 2.05, "PBEsol": 1.83, "RPBE": 1.94}, {"member": "amorphous ZrB₂", "note": "In 3 of 6 places it took a host atom's site. Its record has doubts on 1 of 6 places.", "r²SCAN": 3.15, "PBEsol": 3.17, "RPBE": 3.04}, {"member": "amorphous TaB₂", "note": "In 1 of 6 places it took a host atom's site.", "r²SCAN": 2.69, "PBEsol": 2.43, "RPBE": 2.54}], "agreement": {"margin": 0.05, "all methods": {"on_each_member's_sign": {"agree": 3, "disagree": 0}, "on_each_pair's_order": {"agree": 3, "disagree": 0}}, "PBEsol against r²SCAN": {"on_each_member's_sign": {"agree": 3, "disagree": 0}, "on_each_pair's_order": {"agree": 3, "disagree": 0}, "mean_difference": -0.153, "mean_absolute_difference_as_percent_of_the_mean_size": 6.3, "mean_absolute_difference_in_changes_between_members_as_percent_of_their_mean_size": 25.5}, "RPBE against r²SCAN": {"on_each_member's_sign": {"agree": 3, "disagree": 0}, "on_each_pair's_order": {"agree": 3, "disagree": 0}, "mean_difference": -0.123, "mean_absolute_difference_as_percent_of_the_mean_size": 4.7, "mean_absolute_difference_in_changes_between_members_as_percent_of_their_mean_size": 3.6}}}]}